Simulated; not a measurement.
{"formula": "Rb3Ho3PaS8", "space_group": "R-3m", "property": "effective masses", "method": {"name": "r²SCAN+rVV10 without spin–orbit coupling or phonons, as the bare bands' conductivity masses, averaged over each edge's carriers at 300 K", "program": "Our DFT code and BoltzTraP2 26.3.1", "known_error": "We have no test on magnets or on bands as narrow as its holes', whose masses depend strongly on the functional, and whose real carriers often hop as small polarons."}, "notes": ["A carrier's mass is the harmonic mean over directions.", "The distance to the next band is the least at one k-point, among the states within 0.1 eV of the edge.", "The masses are averaged over magnetic domains.", "Real 4f levels, which are left out, can lie within the gap, and then take the place of a band edge.", "The moments are held in their order, which a real crystal may have lost at 300 K. Another order, even of nearly the same energy, can halve or double a heavy mass.", "Values are capped at 50 mₑ. A heavier mass is only rough, and the interpolation's noise can make it far too light.", "In reality an actinide's 5f bands are much changed by spin–orbit coupling and by correlation, which are left out, so the figures for any edge that is made of them are only a rough guide.", "The remaining notes are on the crystal's structure and ground state.", "Few compounds of Pa have been made, so a missing competing phase is likelier than usual.", "Ho is calculated as trivalent, with its 4f electrons held in the core, so their moment and levels are left out. Its PAW file is pslibrary's, regenerated with an added f projector that was set by agreement with VASP.", "A partly filled 5f shell has several states in r²SCAN, and a calculation can end in one that is up to 0.1 eV per atom above the lowest, with another gap and another ranking of the magnetic orders.", "r²SCAN puts the filled 5f levels of protactinium too high and the empty ones too low, so the real gap may be much wider than r²SCAN's.", "The ground state's values with spin–orbit coupling are our DFT code's without it, plus the changes that VASP finds in r²SCAN, since our DFT code can't add it with our PAW files that hold 4f electrons in the core.", "r²SCAN+rVV10 can choose the wrong magnetic order, or give one to a crystal that really has none."], "caution": "Some of these results are doubtful; see the notes after them.", "values": {"electron_mass_mₑ": 0.78, "electron_masses_by_direction_mₑ": {"in the ab plane": 0.76, "along c": 0.8}, "electron_density_of_states_mass_mₑ": 0.72, "effective_density_of_conduction_states_at_300_K_per_cm3": 1.5e+19, "distance_to_the_next_conduction_band_of_its_spin_eV": 0.16, "hole_mass_mₑ": "over 50", "hole_masses_by_direction_mₑ": {"in the ab plane": "over 50", "along c": "over 50"}, "hole_density_of_states_mass_mₑ": 15, "effective_density_of_valence_states_at_300_K_per_cm3": 1.5e+21, "distance_to_the_next_valence_band_of_its_spin_eV": 2.23}, "structure": {"cell": {"a": 8.012, "c": 23.116}, "sites": [["Rb", "9d", 0.5, 0, 0.5], ["Ho", "9e", 0.5, 0, 0], ["Pa", "3a", 0, 0, 0], ["S", "6c", 0, 0, 0.2699], ["S", "18h", 0.1669, 0.8331, 0.0634]], "relaxed_in": "r²SCAN+rVV10", "starting_structure": "a calculated one from the Alexandria database"}, "ground_state": {"method": "r²SCAN+rVV10", "program": "our DFT code", "energy_above_hull_meV_per_atom": 11, "magnetic_order_without_4f_moments": "antiferromagnetic", "kind_of_order_is_decided_in_this_method": false}, "notes_on_the_results": {"notes": ["Holes: 160 mₑ in the ab plane and 250 along c, with a harmonic mean of 180. Their density-of-states mass, with all bands and valleys, is 15.2 mₑ. At the edge's own wavevector, the next band of its spin lies 2.23 eV lower. Among the states within 0.1 eV of the edge, that vertical distance is no smaller.", "The gap of these bands, 0.56 eV, is well under HSE06's, 1.85, so their edges may be other states than the real ones, or have other shapes.", "The magnetic cell is twice as large as the crystal's primitive cell. That folds the bands, so the next band can be the same one, brought from another wavevector.", "The remaining notes are on the crystal's structure and ground state.", "The ground state's moments on protactinium are the spins alone, without the orbital moments that spin–orbit coupling brings. The real moments on protactinium, and their order, may be quite different, or they may vanish.", "The magnetic order is undecided, since the lowest states are too close to rank with confidence. The spins lie 8.0 Å or more apart and hardly couple, so they would be paramagnetic at all but the lowest temperatures.", "The gap depends on the order: in r²SCAN+rVV10 and on the same k-points, another state, with a net moment of 1.0 μB per formula unit, has a gap that is 0.06 eV narrower.", "The ground state's band edges weren't searched for again with spin–orbit coupling, so its gap with that may be too wide."]}, "run_times": {"this_property": ["Our DFT code, r²SCAN+rVV10 single point with band energies, 5 runs (30 atoms, 64 k-points, spin-polarised): from 94 s (bands at 21 k-points) to 6.6 min (bands at 320 k-points) on 16 vCPUs (Intel Xeon), summing to 20 min.", "BoltzTraP2, band interpolation and Boltzmann transport (30 atoms, 14 bands, 261 irreducible k-points): 6 s on 4 vCPUs (AMD EPYC).", "Together these used 5.3 vCPU-hours."]}}